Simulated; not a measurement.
{"formula": "Nb3Ru5B2", "space_group": "P4/mbm", "property": "Seebeck coefficient against doping and temperature", "of": {"carriers": "electrons"}, "method": {"name": "Boltzmann equation at a constant relaxation time, on HSE06's bands with spin–orbit coupling, as our own script fitted them to its levels and r²SCAN's", "program": "The DFT code and BoltzTraP2 26.3.1", "known_error": "In our tests on five undoped semimetals at 300 K, it had the wrong sign in two, and missed the measured coefficients by 8 to 79 μV/K, while it gave another, Fe₂VAl, a false gap of about 1 eV. In later tests with the DFT code on ScAs and WSi₂, whose bands overlap by over 1 eV, it had the right signs, and missed their small coefficients by up to 7 μV/K. Our only test on a doped crystal whose bands overlap by over 0.1 eV in r²SCAN was Cu₃SbSe₄, which is really a semiconductor, and there it missed measured coefficients by up to 370 μV/K."}, "notes": ["Each mass is that of one parabolic band with as many electrons and the same conductivity or Seebeck coefficient. Those are of the electrons alone, and count the undoped crystal's own among them. The Seebeck mass is null where no such band was found.", "While one sign of carrier conducts, the coefficient depends on how the relaxation time changes with energy, and not on its length. The second set of values has scattering in proportion to the density of states, which in doped crystals missed measurements by more, nearly always falling short, and sometimes had the wrong sign. Among undoped semimetals it had the measured sign in CoSi, NbP, NbAs, TaAs and ScAs, but on r²SCAN's bands not in Fe₂VAl.", "Doping only moves the Fermi level in the static crystal's bands, which is crude at 10²¹ per cm³. Phonon drag and polarons are left out, and whether the crystal can be so doped or so heated isn't calculated."], "caution": "Some of these results are doubtful; see the notes after them.", "values": {"seebeck_coefficient_microvolt_per_K": null}, "structure": {"cell": {"a": 9.407, "c": 2.999}, "sites": [["Nb", "2a", 0, 0, 0], ["Nb", "4g", 0.1762, 0.6762, 0], ["Ru", "2c", 0, 0.5, 0.5], ["Ru", "8j", 0.0713, 0.2184, 0.5], ["B", "4g", 0.3786, 0.8786, 0]], "relaxed_in": "r²SCAN", "starting_structure": "a calculated one from the Materials Project"}, "ground_state": {"method": "r²SCAN", "program": "dft", "energy_above_hull_meV_per_atom": 0, "magnetic_order": "none"}, "notes_on_the_results": {"notes": ["The fit to HSE06's levels misses by more than our check allows. So the figures are only a guide, and aren't counted as this crystal's values.", "The bands are r²SCAN's, corrected by a fit to HSE06's own levels at 60 k-points. Near the edges the fit misses a point that is left out of it by about 30 meV, on average.", "The bands have an overlap of 2.17 eV, against an overlap of 1.55 eV in r²SCAN with spin–orbit coupling. A narrow gap or an overlap can change much with the method, and these results with it. HSE06 was made self-consistent on a thin k-mesh, which can widen a narrow gap by about 0.05 eV.", "Within 0.3 eV of their bottom, the conduction bands have minima at a point near k = (0.5, 0.25, 0.01) (4 valleys). Here k is in the reciprocal axes of the conventional cell. Near the conduction band's bottom the fit misses one of HSE06's own levels by 57 meV, so a valley there may be only the fit's, and the electrons' masses and coefficients may be well off. Valleys with a barrier of under 15 meV between them count as one.", "BoltzTraP2 interpolated the bands from 650 k-points that symmetry leaves distinct, and misses further points in and around the overlap by about 7 meV.", "If the real crystal has a gap, even HSE06 may leave it too narrow or closed, since the structure was relaxed without one, which can move the bonds that set it.", "The undoped crystal's own electrons and holes change the coefficient by 10 μV/K or more up to 10²¹ per cm³ at 300 K, up to 10²¹ at 600 K and up to 10²¹ at 900 K, and the second set's often at heavier doping and lower temperature too. Those values, of which some even have their sign reversed, hang on the overlap, and on giving electrons and holes the same relaxation time.", "The undoped values hang on the overlap, and the coefficient above all on the assumption that electrons and holes have the same relaxation time. At 300, 600 and 900 K the two sets disagree even in its sign, so the bands alone don't settle it.", "The values without an axis are for grains of all orientations side by side. It can conduct under 5% as well in the plane of a and b as it does at best, so the coefficient there is of little use, and a few carriers of the other sign can set it.", "The highest power factor is sought among the dopings of 10¹⁷ to 10²¹ per cm³ that give the coefficient the carriers' own sign, and leave the Fermi level within 0.5 eV of the overlap. At 300 K it is still rising at one of those limits. At 600 and 900 K there is no such doping. At 300 K its coefficient is under 100 μV/K in size, so the carriers' own conduction of heat would leave a poor thermoelectric."]}, "run_times": {"this_property": ["r²SCAN+SOC single point with band energies, 21 runs (20 atoms, 224 k-points): from 31 s (bands at 6 k-points) to 74 s (bands at 52 k-points) on 16 vCPUs (AMD EPYC), summing to 19 min.", "Gaussian-process model of a hybrid's correction to the bands, 5 runs: 1 to 3 s each on 4 vCPUs (AMD EPYC), summing to 10 s.", "HSE06+SOC single point with band energies, 8 runs (20 atoms, 12 k-points, light settings): from 62 s (bands at 6 k-points) to 83 s (bands at 9 k-points) on 32 vCPUs, summing to 9.7 min.", "BoltzTraP2, band interpolation and Boltzmann transport (20 atoms, 40 bands, 650 irreducible k-points): 21 s on 4 vCPUs (AMD EPYC).", "BoltzTraP2, band interpolation and search for valleys (20 atoms, 40 bands, 650 irreducible k-points): 11 s on 4 vCPUs (AMD EPYC).", "Together these used 10 vCPU-hours."]}}